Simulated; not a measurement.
{"formula": "YPdZn2", "space_group": "Cmcm", "property": "electric field gradients and quadrupole couplings", "method": {"name": "r²SCAN", "program": "our DFT code", "known_error": "In our tests on 74 crystals, 83 quadrupole couplings of various elements lay typically 10% from the measured ones, and within 25% four times in five, though small ones can be far off."}, "notes": ["The gradients are for atoms at rest. Vzz is the tensor's principal value of largest size. A coupling is the size of eQVzz/h, for the isotope's tabulated quadrupole moment Q (Stone, IAEA, INDC(NDS)-0833, 2021).", "The gradient at Pd is what is left of large parts that cancel. In our repeats of gradients over 0.3 × 10²¹ V/m² that passed our other checks, our DFT code's and VASP's sizes differed by over a quarter at 3 of 36 sites of Pd and 12 of 55 of Pt."], "caution": "Some of these results are doubtful; see the notes after them.", "structure": {"cell": {"a": 4.322, "b": 9.621, "c": 6.982}, "sites": [["Y", "4c", 0, 0.0784, 0.25], ["Pd", "4c", 0, 0.7877, 0.25], ["Zn", "8f", 0, 0.3682, 0.0605]], "relaxed_in": "r²SCAN", "starting_structure": "a calculated one from the Alexandria database"}, "values": {"sites": {"Y": {"Vzz_1e21_V_per_m2": 4.58, "asymmetry": 0.51}, "Pd": {"Vzz_1e21_V_per_m2": 11.2, "asymmetry": 0.11, "isotope": "105Pd", "quadrupole_coupling_size_MHz": 179, "highest_NQR_line_MHz": 53.7}, "Zn": {"Vzz_1e21_V_per_m2": -2.36, "asymmetry": 0.82, "Vzz_axis": "at 51° to its shortest bond (to Pd)", "isotope": "67Zn", "quadrupole_coupling_size_MHz": 6.96, "highest_NQR_line_MHz": 1.9}}}, "ground_state": {"method": "r²SCAN", "program": "our DFT code", "energy_above_hull_meV_per_atom": 19, "magnetic_order": "none"}, "notes_on_the_results": {"notes": ["At Y and Pd, a coarser mesh of k-points may change the gradient by up to a quarter, or by 0.04 × 10²¹ V/m² where it is small.", "Where the asymmetry is near 1, Vzz's sign and axis say little."]}, "run_times": {"this_property": ["Our DFT code, r²SCAN single point with electric field gradients, 2 runs (8 atoms): 12 s (1,344 k-points) and 22 s (2,880 k-points) on 16 vCPUs (AMD EPYC)."]}}